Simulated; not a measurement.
{"formula": "RbSb4F13", "space_group": "I4/m", "property": "Seebeck coefficient against doping and temperature", "of": {"carriers": "holes"}, "method": {"name": "Boltzmann equation at a constant relaxation time, on r²SCAN's bands with spin–orbit coupling and without rVV10", "program": "The DFT code and BoltzTraP2 26.3.1", "known_error": "In our only tests with gaps over 1 eV in r²SCAN, on three oxides and TiCoSb, whose gaps reach 2.2 eV, it fell short of all 14 measured coefficients, typically by a third."}, "notes": ["BoltzTraP2 interpolated the bands from 89 k-points that symmetry leaves distinct, and misses further points near the edges by about 1 meV.", "Each mass is that of one parabolic band with as many holes and the same conductivity or Seebeck coefficient.", "The values without an axis are for grains of all orientations side by side.", "While one sign of carrier conducts, the coefficient depends on how the relaxation time changes with energy, and not on its length. The second set of values has scattering in proportion to the density of states, which in doped crystals missed measurements by more, nearly always falling short, and sometimes had the wrong sign.", "Doping only moves the Fermi level in the static crystal's bands, which is crude at 10²¹ per cm³. Phonon drag and polarons are left out, and whether the crystal can be so doped or so heated isn't calculated.", "The remaining notes are on the crystal's structure and ground state.", "The gap of a halide in r²SCAN+rVV10 is typically 25 to 35% too narrow, by our tests."], "caution": "Some of these results are doubtful; see the notes after them.", "structure": {"cell": {"a": 9.95, "c": 5.753}, "sites": [["Rb", "2a", 0, 0, 0], ["Sb", "8h", 0.2233, 0.4976, 0], ["F", "2b", 0, 0, 0.5], ["F", "8h", 0.0654, 0.6178, 0], ["F", "16i", 0.1151, 0.2087, 0.2596]], "relaxed_in": "r²SCAN+rVV10", "starting_structure": "a calculated one from the Materials Cloud three-dimensional crystals database, as copied in the data set Massive Atomic Diversity"}, "values": {"net_doping_per_cm3": [1e+18, 1e+19, 1e+20, 1e+21], "seebeck_coefficient_microvolt_per_K": {"300 K": [746, 547, 349, 155], "600 K": [813, 615, 417, 220], "900 K": [846, 648, 450, 252]}, "seebeck_coefficient_with_scattering_by_density_of_states_microvolt_per_K": {"300 K": [706, 508, 311, 124], "600 K": [798, 599, 402, 210], "900 K": [865, 667, 470, 278]}, "seebeck_coefficient_by_axis_microvolt_per_K": {"a": {"300 K": [745, 547, 349, 157], "600 K": [820, 622, 424, 229], "900 K": [855, 657, 458, 261]}, "c": {"300 K": [746, 548, 350, 152], "600 K": [802, 603, 405, 206], "900 K": [831, 632, 434, 235]}}, "conductivity_over_relaxation_time_1e18_per_ohm_m_s": {"300 K": [0.0031, 0.031, 0.3, 2.6], "600 K": [0.002, 0.019, 0.19, 1.8], "900 K": [0.0015, 0.015, 0.15, 1.4]}, "conductivity_over_relaxation_time_by_axis_1e18_per_ohm_m_s": {"a": {"300 K": [0.0028, 0.028, 0.27, 2.4], "600 K": [0.0018, 0.018, 0.18, 1.7], "900 K": [0.0014, 0.014, 0.14, 1.4]}, "c": {"300 K": [0.0036, 0.036, 0.36, 3.2], "600 K": [0.0022, 0.022, 0.22, 2.0], "900 K": [0.0016, 0.016, 0.15, 1.4]}}, "fermi_level_below_the_valence_band_top_eV": {"300 K": [-0.17, -0.11, -0.05, 0.02], "600 K": [-0.4, -0.28, -0.16, -0.03], "900 K": [-0.64, -0.46, -0.28, -0.1]}, "conductivity_mass_in_electron_masses": {"300 K": [9.2, 9.2, 9.4, 11], "600 K": [14, 14, 15, 16], "900 K": [19, 19, 19, 20]}, "seebeck_mass_in_electron_masses": {"300 K": [7.1, 7.0, 7.0, 6.4], "600 K": [6.0, 6.0, 5.9, 5.7], "900 K": [5.1, 5.1, 5.1, 4.9]}, "highest_power_factor_over_relaxation_time_1e10_W_per_m_K2_s": {"300 K": 6.5, "600 K": 8.7, "900 K": 8.8}, "doping_at_that_power_factor_per_cm3": {"300 K": 7e+20, "600 K": 1e+21, "900 K": 1e+21}, "seebeck_coefficient_at_that_power_factor_microvolt_per_K": {"300 K": 187, "600 K": 220, "900 K": 252}, "gap_of_these_bands_eV": 5.18}, "ground_state": {"method": "r²SCAN+rVV10", "program": "dft", "energy_above_hull_meV_per_atom": 71, "magnetic_order": "none"}, "notes_on_the_results": {"notes": ["The holes are so heavy that they may hop rather than move in bands, which the calculation assumes.", "The bands have a gap of 5.18 eV, against a gap of 5.22 eV without spin–orbit coupling.", "Within 0.3 eV of their top, the valence bands have maxima at the zone-boundary point k = (0.5, 0.5, 0.5) (2 valleys) and at a point near k = (0, 0, 0.47) (2 valleys, 0.12 eV lower). Here k is in the reciprocal axes of the conventional cell. Valleys with a barrier of under 15 meV between them count as one.", "The highest power factor is sought among the dopings of 10¹⁷ to 10²¹ per cm³ that give the coefficient the carriers' own sign, and leave the Fermi level within 0.5 eV of the gap. At 600 and 900 K it is still rising at one of those limits.", "The remaining notes are on the crystal's structure and ground state.", "The crystal lies 71 meV per atom above another structure of this formula, one built by analogy with a form of KSb₄F₁₃, in space group I-4."]}, "run_times": {"this_property": ["r²SCAN single point, 2 runs (18 atoms): 6 s (32 k-points) and 16 s (160 k-points) on 4 vCPUs.", "r²SCAN single point with band energies, 3 runs (18 atoms, 32 k-points): from 9 s (bands at 25 k-points) to 28 s (bands at 30 k-points) on 4 vCPUs, summing to 58 s.", "r²SCAN+SOC single point with band energies, 2 runs (18 atoms, 32 k-points): 13 s (bands at 28 k-points) and 40 s (bands at 93 k-points) on 16 vCPUs.", "BoltzTraP2, band interpolation and Boltzmann transport (18 atoms, 12 bands, 89 irreducible k-points): 5 s on 4 vCPUs (AMD EPYC).", "BoltzTraP2, band interpolation and search for valleys (18 atoms, 12 bands, 89 irreducible k-points): 3 s on 4 vCPUs (AMD EPYC).", "Together these used 20 vCPU-minutes."]}}